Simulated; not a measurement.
{"formula": "Li2CuP2O7", "space_group": "C2/c", "property": "altermagnetism and spin splitting", "method": {"name": "r²SCAN+U (U = 3 eV on Cu)", "program": "dft", "known_error": "Its classing of a given order agreed with a second analysis for all 137 antiferromagnets in our tests, and r²SCAN overstated the largest splitting by 40% in the one metal that we set against photoemission (Yang et al., arXiv:2405.12575)."}, "notes": ["These values belong to the calculated collinear order, which may well not be the real one, and another order would have others.", "In the calculated order, spins are opposed in all of the Cu–Cu pairs at 4.32 Å and in none at 4.88 Å. The real crystal's pattern can be another.", "A mean splitting is over a k-mesh with points where symmetry allows no splitting, which in our tests made it typically 5% too low, and can hide most of a small one.", "The remaining notes are on the crystal's structure and ground state.", "In our tests on ten oxides and oxychlorides of divalent Cu, the gap in r²SCAN with a U missed measured ones by 0.4 eV on average, and was from 1.0 too narrow to 0.4 too wide.", "r²SCAN+U can choose the wrong magnetic order, or give one to a crystal that really has none."], "caution": "Some of these results are doubtful; see the notes after them.", "values": {"is_altermagnet": true, "largest_spin_moment_within_a_sphere_μB": 0.74, "wave_type": "d", "mean_splitting_in_the_top_1_eV_of_filled_states_eV": 0.023, "mean_splitting_in_the_bottom_1_eV_of_empty_states_eV": 0.009, "largest_splitting_in_those_filled_states_eV": 0.09, "is_clearly_below_other_sorts_of_order": false, "best_other_order_less_best_altermagnet_meV_per_magnetic_atom": 0.0}, "structure": {"cell": {"a": 15.31, "b": 4.875, "c": 8.63, "beta": 114.61}, "sites": [["Li", "8f", 0.1887, 0.141, 0.0511], ["Cu", "4a", 0, 0, 0], ["P", "8f", 0.1013, 0.3676, 0.3135], ["O", "4e", 0, 0.532, 0.25], ["O", "8f", 0.0989, 0.1542, 0.4416], ["O", "8f", 0.1021, 0.2292, 0.1548], ["O", "8f", 0.1793, 0.424, 0.8876]], "relaxed_in": "r²SCAN+U (U = 3 eV on Cu)", "starting_structure": "a calculated one from the Materials Project"}, "ground_state": {"method": "r²SCAN+U", "program": "dft", "energy_above_hull_meV_per_atom": 0, "magnetic_order": "antiferromagnetic"}, "notes_on_the_results": {"notes": ["It is an altermagnet, of d-wave type. No translation or inversion takes one spin's atoms to the other's, but a twofold rotation does. So the two spins' bands are split, with a sign that changes across two surfaces through Γ. Of the orders that were searched, the best that isn't an altermagnet lies within 0.5 meV per Cu of it, which is too close to rank. That compares the best order of each sort on the structure and k-points of the search's rougher runs, and so leaves out what each gains by relaxing. An order that alternates from cell to cell is no altermagnet. For each of the 5 distinct ways to double the cell, the one that is most like this order was also run, with no atom moved from this order's own relaxed structure. The lowest of those, which alternates across the (110) planes, lies within 0.5 meV per Cu of it, which is too close to rank. The energy that is given for the best other order counts the lowest of the doubled cells too.", "The splittings leave out spin–orbit coupling, and are between each band and the same band of the other spin at its k-point. The largest splitting found in the top 1 eV of the filled states is 0.090 eV, between −0.35 and −0.27 eV from the valence top, at a point near k = (0.6, 0.2, 0.2). Bands are paired in order of energy, which understates a splitting where they cross. Here k is in the reciprocal axes of the conventional cell.", "The remaining notes are on the crystal's structure and ground state.", "Learned potentials relaxed some other structures of this formula and put them higher, and DFT didn't calculate them, so one may still be lower."]}, "run_times": {"this_property": ["r²SCAN+U single point, 6 runs (spin-polarised): from 19 s (24 atoms, 72 k-points) to 44 s (48 atoms, 36 k-points) on 16 vCPUs (AMD EPYC), summing to 3.0 min."]}}